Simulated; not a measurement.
{"step": "CoH(PF3)3* → Co(PF3)3* + H*", "face": "CoSi(100)", "about": "Part of a network of reactions for the thermal atomic layer deposition of CoSi on itself. The slab was cut from the crystal at rev-vdW-DF2's lattice (a = 4.419 Å), and is 7.5 Å thick, with its lowest 50% of atoms held and Co and Si outermost. In rev-vdW-DF2 it had the lowest surface energy, by only 1 to 3%, of 29 endings of 6 low-index faces that aren't polar, each in its smallest cell, at chemical potentials midway between those of the film's equilibria with its two neighbouring solids. In rev-vdW-DF2's tests of this slab with Cl, CO and an adatom, a finer k-mesh than the energies' moved an energy of adsorption by up to 0.008 eV (0.5%), a wider cell (where the site was the same) by 0.005 eV (0.3%), and more held layers by 0.01 eV (0.7%), where the percentages are of those energies' mean size. The clean slab has no moment in rev-vdW-DF2, but r²SCAN+rVV10 has a magnetic state that is 20 meV an atom lower, which isn't used.", "method": "Plane-wave PAW DFT in our DFT code. rev-vdW-DF2 made the structures and vibrations, from starts that learned potentials proposed, and r²SCAN+rVV10, optB88-vdW and RPBE are single points on those structures. optB88-vdW is close kin to rev-vdW-DF2, so their agreement shows little, and RPBE has no dispersion, so it binds large fragments too weakly. A star marks what is adsorbed. Each fragment is alone in its cell on a clean face, where a film that grows is crowded and rough. Energies are electronic, with no zero-point energy unless they say so. The slab is Co64Si64, with its lowest 64 atoms held, in a cell of 1.56 nm² by 25 Å, with a dipole correction. Its k-mesh is 2×2 shifted for structures and 2×2 shifted for energies, which are extrapolated from a Gaussian smearing of 0.2 eV. Each energy had a search for lower electronic states. rev-vdW-DF2's also tested for a magnet, and the other methods have spin only where it found one. Wavenumbers are with the slab held still, so by the reduced mass the stretch of a bond to one of its atoms is too low, by up to about half where that atom is much the lighter. Reactants and products are each at their lowest found, and apart, from runs that aren't among those timed here. Atoms count as bonded within 1.22 times the sum of their covalent radii plus 0.1 Å, and hollows of different stacking aren't told apart.", "search": "The learned potential PET-MAD began 18 scans and 40 guesses with the bonds half made, and refined the lowest, which it also tried at 24 other places. Another learned potential climbed from 32 copies of the lowest tops. DFT tried 4 of the lowest paths, and a lower one may exist. Moves between sites and conformers are taken to be faster than the step. One calculator jumped between all these structures, which is the likely cause of any warning on its trajectory's energy.", "known_errors": ["Against 15 barriers of small molecules on Ru, Rh, Ir and NiAl, derived from measurements (three are those of functionals that match molecular beams, one of them RPBE), the mean absolute error was 0.41 eV (46% of the mean size) in rev-vdW-DF2, 0.50 (55%) in r²SCAN+rVV10, 0.35 (39%) in optB88-vdW and 0.16 (18%) in RPBE. On average rev-vdW-DF2 put the 7 from the gas 0.56 eV (77%) too low, the 5 splittings on the surface 0.29 eV (31%) too low and the 3 recombinations 0.28 eV (22%) too high. In rev-vdW-DF2, 29 differences between them of over 0.2 eV (0.87 on average) were 58% off, and 86% had the right sign. So rev-vdW-DF2 missed our pass mark (0.2 eV and 25%, with differences under 50% off and 85% right in sign). RPBE met it. Trends between faces are barely tested. No measured case had a halogen, a precursor or a large ligand, or was on Mo or a silicide.", "In all 26 whole reactions that were checked against tabulated enthalpies (of metal halides, carbonyls and RuO₄), all four methods put the way from the gaseous precursor to the film too far uphill, by a mean 1.6 to 1.9 eV a molecule (47% to 57% of the mean size). Their spread doesn't show this error, and how it's shared among the steps is unknown.", "A random 162 steps were searched again on PET-MAD alone, about three times as hard and from another seed. In rev-vdW-DF2 its top was over 0.1 eV lower (about 14% of a typical barrier) in 24, and that much higher in 11. Only 10 of the lower ones were converged saddles that lead to the products, and those were at most 0.5 eV lower.", "As a test of the program alone, VASP made r²SCAN+rVV10 single points on the same structures for 1099 steps of smaller fragments without spin. Its barriers differed from our DFT code's by a mean 0.004 eV (0.6% of their mean size), and by at most 0.03."], "outcome": "The top is a saddle that was converged on DFT's forces, with a negative curvature along its mode. DFT relaxations from its two sides gave the structures before and after it. Those could stop at 0.05 eV/Å, so either may be a shelf and no true minimum.", "top_above_the_reactants_eV": {"rev-vdW-DF2": 0.25, "r²SCAN+rVV10": 0.28, "optB88-vdW": 0.25, "RPBE": 0.31, "range": "0.06 eV, 22% of their mean size (0.03 eV without RPBE)"}, "reaction_energy_eV": {"rev-vdW-DF2": 0.01, "r²SCAN+rVV10": -0.09, "optB88-vdW": 0.04, "RPBE": 0.17, "range": "0.26 eV, of values near zero (0.13 eV without RPBE)", "signs": "differ"}, "rates": {"about": "By transition-state theory, at kT/h over the highest in free energy of the top and the two sides, with no tunnelling, diffusion or count of equivalent paths. Where two fragments meet, a constant is per site, and is to be multiplied by both coverages. The adsorbate's atoms vibrate harmonically on a rigid slab, with imaginary modes and those under 50 cm⁻¹ raised to that, which understates the entropy of what is loosely bound.", "°C": [200, 300, 400], "forward": {"rev-vdW-DF2_zero_point_change_to_the_top_eV": -0.03, "rev-vdW-DF2_prefactor_over_the_top_at_300_°C_per_s": "7.0e+12", "log10_rate_constant_per_s": {"rev-vdW-DF2": [10.5, 10.9, 11.3], "r²SCAN+rVV10": [10.1, 10.7, 11.0], "optB88-vdW": [10.5, 11.0, 11.3], "RPBE": [9.8, 10.4, 10.8], "range": [0.7, 0.6, 0.5], "range_without_RPBE": [0.4, 0.3, 0.3]}}, "backward": {"rev-vdW-DF2_zero_point_change_to_the_top_eV": -0.01, "rev-vdW-DF2_prefactor_over_the_top_at_300_°C_per_s": "1.2e+13", "log10_rate_constant_per_s": {"rev-vdW-DF2": [10.6, 11.1, 11.4], "r²SCAN+rVV10": [9.2, 9.9, 10.4], "optB88-vdW": [10.9, 11.3, 11.6], "RPBE": [11.7, 12.0, 12.2], "range": [2.5, 2.1, 1.8], "range_without_RPBE": [1.7, 1.4, 1.2]}}}, "in_rev-vdW-DF2": {"apart": {"CoH(PF3)3*": "Co to 2 Co and 1 Si; P to 1 Co; H to 1 Co", "Co(PF3)3*": "Co to 3 Co and 1 Si; P to 1 Co (×2)", "H*": "H to 1 Co and 1 Si"}, "along_the_path": {"before": {"eV_against_the_top_on_the_structures_mesh": -0.14, "parting_Co1–H14_Å": 1.68, "bonded": "Co to 2 Co and 1 Si; P to 1 Co; H to 1 Co"}, "top": {"eV_against_the_top_on_the_structures_mesh": 0.0, "parting_Co1–H14_Å": 2.46, "bonded": "Co to 2 Co and 1 Si; P to 1 Co; H to 1 Co"}, "after": {"eV_against_the_top_on_the_structures_mesh": -0.02, "parting_Co1–H14_Å": 2.95, "bonded": "Co to 2 Co and 1 Si; P to 1 Co; H to 1 Co"}}, "at_the_top": {"bonds_to_the_slab_Å": {"Co1–Si(s)": [2.21], "Co1–Co(s)": [2.71, 2.79], "P7–Co(s)": [2.4], "H14–Co(s)": [1.5]}, "own_bonds_Å": {"Co1–P3": 2.12, "F2–P3": 1.59, "P3–F4": 1.59, "P3–F5": 1.58, "Co1–P7": 2.17, "F6–P7": 1.6, "P7–F8": 1.6, "P7–F9": 1.62, "Co1–P11": 2.07, "F10–P11": 1.58, "P11–F12": 1.58, "P11–F13": 1.57}, "bader_charge_e": -0.54, "bader_charges_e": {"Co1": -0.05, "F2": -0.8, "P3": 2.32, "F4": -0.81, "F5": -0.78, "F6": -0.81, "P7": 2.17, "F8": -0.8, "F9": -0.79, "F10": -0.81, "P11": 2.37, "F12": -0.8, "F13": -0.78}, "work_function_eV": {"clean": 4.79, "with_it": 5.4}, "d_band_centre_of_the_bonded_atoms_when_clean_eV": -1.15, "largest_move_of_a_slab_atom_Å": 0.14, "wavenumbers_cm-1": "188i 30 36 39 43 57 62 78 86 96 103 130 151 184 185 190 205 211 215 287 299 319 335 346 358 372 374 404 433 484 488 500 688 741 776 783 800 809 813 818 860 1870", "structure_Å": "Co1 0.00 0.00 1.76; F2 2.27 1.81 3.19; P3 0.72 1.60 2.94; F4 0.35 3.12 2.66; F5 0.27 1.60 4.45; F6 3.08 -1.43 2.43; P7 1.48 -1.43 2.44; F8 1.14 -2.95 2.80; F9 1.49 -1.02 4.02; F10 -3.00 -0.18 2.83; P11 -1.54 -0.76 2.93; F12 -1.91 -2.29 2.81; F13 -1.41 -0.71 4.49; H14 -1.56 1.87 1.40; Co(s) 0.65 0.80 -0.84; Si(s) -0.94 -0.81 -0.07; Co(s) 1.26 -1.70 0.07; Co(s) -1.81 1.38 0.00"}}, "notes": ["Whatever has over nine atoms other than H is in a wider cell than the rest. Each energy is taken against its own cell's clean slab."], "doubts": ["Some of these results are doubtful; see the notes after them."], "notes_on_the_results": {"doubts": ["CoH(PF3)3* has a moment, but r²SCAN+rVV10 would make the whole slab a magnet. So that method ran without spin, and its energy includes rev-vdW-DF2's change with spin, of -0.00 eV."]}, "run_times": ["a search for a fragment's poses with the learned potential PET-MAD (142 atoms): 1,339 s on 16 vCPUs (AMD EPYC).", "a search for a step's saddles with the learned potential PET-MAD (142 atoms): 3,249 s on 16 vCPUs (AMD EPYC).", "rev-vdW-DF2 search for a saddle and its ends in our DFT code, with the learned potential PET-MAD choosing the steps, 2 runs (142 atoms): 2,374 to 2,553 s each on 16 vCPUs (AMD EPYC).", "rev-vdW-DF2 relaxation of a slab in our DFT code (128 atoms): 64 s on 16 vCPUs (AMD EPYC).", "rev-vdW-DF2 single point on a slab in our DFT code, with a search for lower electronic states, 3 runs (128 to 142 atoms): 55 to 3,608 s each on 16 vCPUs (AMD EPYC, Intel Xeon).", "r²SCAN+rVV10 single point on a slab in our DFT code, with a search for lower electronic states, 2 runs (128 to 142 atoms): 196 to 702 s each on 16 vCPUs (AMD EPYC, Intel Xeon).", "optB88-vdW single point on a slab in our DFT code, with a search for lower electronic states, 2 runs (128 to 142 atoms): 45 to 63 s each on 16 vCPUs (AMD EPYC).", "RPBE single point on a slab in our DFT code, with a search for lower electronic states, 2 runs (128 to 142 atoms): 44 to 50 s each on 16 vCPUs (AMD EPYC).", "searches for saddles and their ends with a learned potential, and not DFT (142 atoms): 44 s on one shared H100.", "rev-vdW-DF2 force constants of an adsorbate by finite differences in our DFT code, 3 runs (142 atoms): 893 to 2,129 s each on 16 vCPUs (AMD EPYC, Intel Xeon)."]}